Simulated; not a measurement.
{"formula": "Y2H2Br3Cl", "space_group": "P3m1", "property": "Bader charges", "method": {"name": "r²SCAN+rVV10, with Bader's analysis of the density", "program": "our DFT code", "known_error": "In our tests on over 100 crystals, our DFT code's and VASP's mean charges of an element differed by 0.01 e in the median, and by about 0.3 e at most, in perchlorates, where our DFT code's match a calculation with all the electrons."}, "notes": ["A Bader charge is not an oxidation state: in a salt it's usually smaller, and in an alloy it also counts how the atoms share the space.", "Our own script averages the atoms' charges, and gives any maximum of the density on a bond between two like atoms of a non-metal or metalloid to those atoms.", "The remaining notes are on the crystal's structure and ground state.", "The gap of a halide in r²SCAN+rVV10 is typically 25 to 35% too narrow, by our tests."], "values": {"mean_charges_e": {"Y": 2.02, "H": -0.64, "Br": -0.68, "Cl": -0.74}, "mean_basin_volumes_Å3": {"Y": 13.7, "H": 7.5, "Br": 33.1, "Cl": 29.3}}, "structure": {"cell": {"a": 3.795, "c": 13.732}, "sites": [["Y", "1a", 0, 0, 0], ["Y", "1a", 0, 0, 0.4883], ["H", "1b", "1/3", "2/3", 0.4896], ["H", "1c", "2/3", "1/3", 0.9999], ["Br", "1b", "1/3", "2/3", 0.1395], ["Br", "1b", "1/3", "2/3", 0.8604], ["Br", "1c", "2/3", "1/3", 0.6284], ["Cl", "1c", "2/3", "1/3", 0.363]], "relaxed_in": "r²SCAN+rVV10", "starting_structure": "a calculated one from the Open Quantum Materials Database"}, "ground_state": {"method": "r²SCAN+rVV10", "program": "our DFT code", "energy_above_hull_meV_per_atom": 1, "magnetic_order": "none"}, "run_times": {"this_property": ["Our DFT code, r²SCAN+rVV10 single point with Bader charges (8 atoms, 300 k-points): 25 s on 4 vCPUs (Intel Xeon)."]}}